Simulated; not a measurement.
{"formula": "Ta3W", "space_group": "Fm-3m", "property": "dilute substitutional solute", "of": {"solute": "Se"}, "method": {"name": "r²SCAN supercell, relaxed in a fixed cell and corrected for its strain", "program": "dft", "known_error": "In pure non-magnetic metals, plain r²SCAN missed 22 measured heats of solution by 0.13 eV on average and up to 0.5, 32 changes of volume by 0.6 Å³ and up to 3.8, with transition metals' the worst, and 18 bindings with a vacancy by 0.07 eV and up to 0.2, and all three heats at saturation were 0.3 to 0.7 eV too high; no compound was checked."}, "notes": ["One atom of Se took the place of one of Ta or W in a supercell of 64 atoms that repeats every 11.3 Å, and the atoms were relaxed in the fixed cell. Each of three unlike sites was calculated.", "No site between the atoms was calculated. Each relaxation kept its starting symmetry, so a lower form with less would have been missed. Zero-point motion and the entropy of vibrations are left out.", "Only the kinds of vacancy beside the solute were calculated, and the host's commonest may be another.", "An element's sites are numbered in the order in which the structure lists them.", "The values leave out spin–orbit coupling."], "caution": "The crystal's structure or ground state is in some doubt; see the notes after the results.", "structure": {"cell": {"a": 6.526}, "sites": [["Ta", "4a", 0, 0, 0], ["Ta", "8c", 0.25, 0.25, 0.25], ["W", "4b", 0.5, 0.5, 0.5]], "relaxed_in": "r²SCAN", "starting_structure": "an ordered model of a disordered alloy, made by putting other elements into a structure from the Materials Project or the Crystallography Open Database and relaxing it with the learned potential PET-OMat"}, "values": {"replaces": "Ta", "site": ["Ta", "4a", 0, 0, 0], "heat_of_solution_from_its_element_eV": 0.22, "chemical_potential_of_the_replaced_atom_for_that_heat_from_its_element_eV": -0.01, "heat_of_solution_at_saturation_eV": 1.82, "change_of_volume_Å3_per_solute_atom": -1.4, "strongest_binding_with_a_neighbouring_vacancy_eV": 0.66, "that_vacancy_is_of": "W"}, "ground_state": {"method": "r²SCAN", "program": "dft", "energy_above_hull_meV_per_atom": 24, "magnetic_order": "none"}, "notes_on_the_results": {"notes": ["Its heat of solution on Ta1 is 0.22 eV, counted from trigonal Se (space group P3_121). That is for the growth of the host that favours the solute most, with a chemical potential, counted from the element at 0 K, of −0.01 eV for Ta, in equilibrium with solid Ta₂W from Alexandria. It would be 0.46 eV on W and 1.23 eV on Ta2, in the growth that favours each. At saturation the heat on Ta1 is 1.82 eV, with chemical potentials, counted from the elements at 0 K, of −1.59 eV for Se and −0.01 eV for Ta, in equilibrium with solid Ta₂W from Alexandria and solid Ta₃Se from our own calculations. That heat depends on how stable solid Ta₂W and solid Ta₃Se really are, for which only a predicted structure was used. The higher that is, the less dissolves. The host lies 22 meV per atom above its competing phases, which set the chemical potentials. Its own atoms' are on average that much higher, and one element's may be several times that, which would shift the heats.", "Relaxing moves the nearest atoms: 8 Ta by under 0.01 Å on average; 6 W by 0.03 Å outwards on average. By the cell's stress and the host's bulk modulus, each atom of Se would shrink the crystal by 1.4 Å³, or 8% of a mean atom's volume. No moment was put on the solute.", "Its binding energy with a vacancy of W at 3.26 Å is 0.66 eV, so they attract. There the Se, which is on Ta1, moves 0.07 Å towards the empty site. That is counted from the solute and the vacancy in cells of their own, with every cell corrected for its strain. A lone vacancy takes 3.75 eV on Ta2 and 3.79 eV on W, in the growth for which the heat of solution is given.", "With a vacancy of Ta2 at 2.83 Å, the Se moves over half way into the empty site, and the cell lies 0.92 eV under the two apart. That can part into other defects than those two, so it isn't counted as a binding, though it may be bound.", "The remaining notes are on the crystal's structure and ground state.", "The crystal lies 24 meV per atom above another structure of this formula, one from Alexandria in space group Immm."]}, "run_times": {"this_property": ["Choice of a supercell: 2 s on 16 vCPUs (Intel Xeon).", "r²SCAN single point, 3 runs (4 atoms, 2,000 k-points): 4 to 6 s each on 4 vCPUs (AMD EPYC), summing to 15 s.", "r²SCAN single point, 14 runs: from 29 s to 2.3 min (both of those: 63 atoms, 5×5×5 k-mesh) on 16 vCPUs (AMD EPYC), summing to 17 min.", "r²SCAN relaxation in a fixed cell, 14 runs (3×3×3 k-mesh): from 24 s (64 atoms, 4 steps) to 2.0 min (63 atoms, 10 steps) on 16 vCPUs (AMD EPYC), summing to 11 min.", "Together these used 7.4 vCPU-hours.", "Its runs, timed or not, include those on the perfect crystal, but not any shared ones behind its elements' energies and its competing phases."]}}